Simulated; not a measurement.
{"formula": "Ba2YCu3O6", "space_group": "P4/mmm", "property": "vacancy", "of": {"defect": "Cu vacancy", "site": ["Cu", "2h", 0.5, 0.5, 0.1352], "charge": 0}, "method": {"name": "r²SCAN supercell, relaxed in a fixed cell", "program": "dft", "known_error": "In 25 pure metals the vacancy's energy was 0.3 eV from the measured one on average and up to 1.1 eV off, and five vacancies other than O's in compounds with a gap were 0.2 to 1.1 eV too low; no alloy or metallic compound was checked, and of magnetic compounds only two oxides, whose O vacancies were 0.3 and 0.9 eV too high."}, "notes": ["It is in an antiferromagnetic supercell of 96 atoms that repeats every 10.9 Å.", "In the compound the chemical potential of Cu is at most its element's, and wherever it is lower, the vacancy costs less by as much.", "This functional tends to spread holes that may really be localised, with a distortion and a deep level, and no starting structure was made to localise a single one.", "Only the neutral defect was calculated, though in a crystal with a gap a charged one may cost less.", "An element's sites are numbered in the order in which the structure lists them.", "The remaining notes are on the crystal's structure and ground state.", "r²SCAN can choose the wrong magnetic order, or give one to a crystal that really has none."], "caution": "Some of these results are doubtful; see the notes after them.", "structure": {"cell": {"a": 3.846, "c": 11.898}, "sites": [["Ba", "2g", 0, 0, 0.3061], ["Y", "1a", 0, 0, 0], ["Cu", "1d", 0.5, 0.5, 0.5], ["Cu", "2h", 0.5, 0.5, 0.1352], ["O", "2h", 0.5, 0.5, 0.3489], ["O", "4i", 0, 0.5, 0.1205]], "relaxed_in": "r²SCAN", "starting_structure": "a calculated one from the Materials Project"}, "values": {"formation_energy_with_its_atom_put_in_its_element_eV": 1.39, "the_same_with_no_atom_moved_eV": 2.55, "element_as": "fcc Cu (space group Fm-3m)", "change_of_net_moment_muB": 0.9}, "ground_state": {"method": "r²SCAN", "program": "dft", "energy_above_hull_meV_per_atom": 0, "magnetic_order": "antiferromagnetic"}, "notes_on_the_results": {"notes": ["Of the sites that DFT relaxed, the cheapest is Cu2.", "Relaxing moves the nearest atoms: 4 O by 0.12 Å outwards.", "The crystal's gap in r²SCAN is 0.15 eV, and the vacancy leaves 2.0 holes in the valence band or near it. Electrons or holes crowd the band of so small a cell, and an estimate of that, 0.12 eV, has been taken off the energy. Even so, the vacancy's energy can lie 0.5 eV from a lone one's.", "A learned potential (PET-OMat) gave DFT its first guesses, and found no other low minimum by pushing the atoms around this vacancy. Three further starting structures for DFT had a new bond between two of the vacancy's anions. Those gave no clearly lower form. Also relaxed: Cu1 from its first guess, 0.45 eV higher (its largest move is O's 0.39 Å and its shortest new contact is Cu–O at 2.00 Å); Cu1 from a starting structure with bonded anions, 1.79 eV higher (its largest move is O's 1.02 Å, its shortest new contact is O–O at 1.55 Å and its highest filled level lies about 0.4 eV above the valence band).", "The remaining notes are on the crystal's structure and ground state.", "Without a U, the gap in r²SCAN of a compound with moments on an open d shell can be several times too narrow."]}, "run_times": {"this_property": ["The learned potential PET-OMat, relaxations of a supercell with a vacancy (95 atoms, 2 defect positions): 67 s on 16 vCPUs (AMD EPYC).", "r²SCAN relaxation in a fixed cell, 7 runs (8 k-points, spin-polarised): from 87 s (95 atoms, 6 steps) to 2.8 min (95 atoms, 12 steps) on 16 vCPUs (AMD EPYC), summing to 14 min.", "r²SCAN single point, 13 runs (spin-polarised): from 22 s (24 atoms, 144 k-points) to 2.7 min (95 atoms, 36 k-points) on 16 vCPUs (AMD EPYC), summing to 15 min.", "r²SCAN single point (24 atoms, 32 k-points, spin-polarised): 27 s on 4 vCPUs (AMD EPYC).", "Together these used 8.1 vCPU-hours.", "Its runs, timed or not, include those on the perfect crystal, but not any shared ones behind its element's energy."]}}